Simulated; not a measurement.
{"formula": "Ca3YTi4O12", "space_group": "Pm", "property": "orbital make-up of the electronic states", "method": {"name": "r²SCAN+U (U = 1.4 eV on Ti), with Löwdin's projections of the states", "program": "our DFT code", "known_error": "In our tests on eleven compounds of Cr to Ni, VASP's U, which acts on other orbitals than our DFT code's, gave the d states 1 to 9 points more of the valence edge, in one made the lowest empty state another band's, and moved the d states' centre up by up to 0.4 eV and the anion's p down by up to 0.6 in the five where those were compared, while another choice of orbitals often changes a share by 10 to 60% of itself."}, "notes": ["Our DFT code projects the states on free atoms' orbitals, made orthogonal by Löwdin's method, and our own script averages over energy, so counts and shares are approximate.", "A shell's centre is the mean energy of the middle 80% of its filled states, over all its element's atoms, and its marks are the means around their 10% and 90% points. Its count includes its share of the bonds, so a formally empty shell has one too.", "What a shell has below the lowest energy that is counted, as in the 2s bands of N, O and F, is left out, so its count can be short.", "Energies are from the Fermi level, and states are counted down to −12 eV. A shell may have gaps between its marks, so its centre is a mean and needn't be a level. Weight in a distant band can pull a mark far out, and the centre too.", "The U lowers the filled states of the shell that it acts on and raises the empty ones, so these figures depend on its size.", "Densities of states are of both spins, and are converged to about 5%, except beside narrow peaks and in dips. Those at the Fermi level are averaged over about 0.1 eV, so beside a steep edge they take in its tail.", "The rest of the states lies in shells that aren't named, such as most elements' outer s, or in no orbital, as between the atoms. Most metals' empty p shells aren't projected on, so their neighbours' counts and shares take in part of that weight.", "The empty d shell of Ca is projected on for the shares, and not for the counts.", "The d shells of Ca and Y are wide enough to take in part of the neighbours' states, so their weight in the filled states and at the Fermi level can be too high.", "The remaining notes are on the crystal's structure and ground state.", "r²SCAN+U can choose the wrong magnetic order, or give one to a crystal that really has none."], "caution": "The crystal's structure or ground state is in some doubt; see the notes after the results.", "structure": {"cell": {"a": 5.355, "b": 7.646, "c": 5.491, "beta": 90.19}, "sites": [["Ca", "1a", 0, 0, 0], ["Ca", "1a", 0.4802, 0, 0.4961], ["Ca", "1b", 0.5026, 0.5, 0.594], ["Y", "1b", 0.9799, 0.5, 0.1052], ["Ti", "2c", 0.4889, 0.2482, 0.0439], ["Ti", "2c", 0.9935, 0.2482, 0.5486], ["O", "1a", 0.5705, 0, 0.0679], ["O", "1a", 0.9079, 0, 0.5687], ["O", "1b", 0.0754, 0.5, 0.5177], ["O", "1b", 0.395, 0.5, 0.021], ["O", "2c", 0.1936, 0.2122, 0.249], ["O", "2c", 0.2898, 0.207, 0.7494], ["O", "2c", 0.7024, 0.2994, 0.3321], ["O", "2c", 0.7929, 0.3001, 0.8442]], "relaxed_in": "r²SCAN+U (U = 1.4 eV on Ti)", "starting_structure": "a calculated one from the Materials Project"}, "values": {"filled_shells": {"Y 4d": {"electrons_per_atom": 1.1, "centre_eV": -6.01, "lower_mark_eV": -7.4, "upper_mark_eV": -4.2}, "Ti 3d": {"electrons_per_atom": 2.0, "centre_eV": -5.99, "lower_mark_eV": -7.3, "upper_mark_eV": -1.7}, "O 2p": {"electrons_per_atom": 5.1, "centre_eV": -5.41, "lower_mark_eV": -7.1, "upper_mark_eV": -3.9}}, "states_at_the_fermi_level_per_eV_per_atom": 0.16, "mean_states_per_eV_per_atom_in_ranges_from_the_fermi_level": {"−1.5 to 0 eV": 0.033, "−0.3 to 0 eV": 0.14, "0 to 0.3 eV": 0.25, "0 to 1.5 eV": 0.64}, "shares_at_the_fermi_level_percent": {"Ti 3d": 89, "O 2p": 8, "Ca 3d": 1, "Y 4d": 1, "the rest": 1}, "states_at_the_fermi_level_per_eV_per_atom_of_its_element": {"Ca 3d": 0.014, "Y 4d": 0.022, "Ti 3d": 0.7, "O 2p": 0.022}}, "ground_state": {"method": "r²SCAN+U", "program": "our DFT code", "energy_above_hull_meV_per_atom": 0, "magnetic_order": "ferromagnetic"}, "notes_on_the_results": {"notes": ["Within 1.5 eV of the Fermi level the density of states, per eV and atom and averaged over about 0.1 eV, is highest (1.10) at +1.15 eV. Unaveraged, it is under 0.002, as in a gap or a very light band, from about −3.48 to −0.58 eV.", "The remaining notes are on the crystal's structure and ground state.", "The electrons with a U may settle in several states, and this is the lowest that a search found in this cell.", "The ground state's Fermi level lies about 0.6 eV above a gap of about 2.9 eV, with 1 electron between them for every 20 atoms.", "The crystal comes out as a metal with its U, which suits insulators: a U favours moments, and an order of charges or orbitals that would open a gap can be missed."]}, "run_times": {"this_property": ["Our DFT code, r²SCAN+U single point with density of states, 2 runs (20 atoms, 245 k-points, 1,296-point k-mesh for the density of states, spin-polarised): 4.3 to 4.9 min each on 16 vCPUs (AMD EPYC).", "Of these, the runs added for the analysis of the shells (methods run: r²SCAN+U) used 78 vCPU-minutes.", "Of these, the runs added for the analysis of the Fermi level (methods run: r²SCAN+U) used 69 vCPU-minutes.", "A calculation may also rest on runs that weren't added for it."]}}